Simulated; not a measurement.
{"subject": "A step of wet etching: the Si–Ge bond of Si(OH)₃–Ge(SiH₃)₃, attacked in water by H₂O₂, as an oxidant, with 3 further water molecules", "context": "The cluster is a free molecule that stands for one site of SiGe, with no lattice to hold it. The etchant is met in peroxide baths. Clusters and etchants are crossed systematically, so this needn't be a workable etch, and one step's rate isn't a film's etch rate.", "cluster_smiles": "O[Si:1](O)(O)[Ge:2]([SiH3])([SiH3])[SiH3]", "etchant_smiles": "[OH:3][OH:4]", "numbered_atoms": "1 is the centre, 2 leaves it, and 3 or an atom like it attacks, and parts from 4. Protons on N, O, S and halogens are free to move, so the names are of the starting forms.", "total_charge": 0, "method": {"search": "A learned potential (OrbMol-v2), with a correction for the solvent that we fitted to DFT, searched at random for the complexes, intermediates and saddles, with protons passing directly or by way of the other molecules. It kept only paths on which the named etchant breaks the named bond, though a water may bind the centre too, and which leave the cluster's other bonds whole. So an attack by another of the molecules, on another bond or on a capping group may be faster. Most of that search ran on a quicker network that we taught to copy the potential, which then refined the lowest. All structures are closed shells, so no path by way of radicals, or of the solid's own electrons and holes, was searched.", "structures_and_vibrations": "B3LYP-D4 in PySCF, in a C-PCM continuum of water with SMD's radii (but at least 2 Å for metals), then converged the lowest candidates, followed each saddle downhill to both its ends by relaxations in short steps, and gave the vibrations, by differences of its forces. Its basis is def2-SVP on H to F, and def2-TZVP on heavier atoms without the main groups' f functions, with diffuse functions on N, chalcogens and halogens. Every structure, vibration and energy here is from DFT or beyond. ", "energies": "Final energies are single points by PySCF, in the def2-TZVPD basis with density fitting, in SMD's continuum of water at 25 °C, with SMD18's radii for Br and I and at least 2 Å for each metal. Elements past Kr have def2's scalar-relativistic core potentials, and there is no other relativity, no spin–orbit coupling and no counterpoise correction. The second continuum is C-PCM, with 1.2 times the van der Waals radii (1.32 Å for H, and at least 2.4 Å for metals) and no surface tensions. The values in a vacuum are on the same structures. There most ions with two or more negative charges don't bind their last electrons, which only the basis holds in. CCSD(T) is a composite estimate of its basis limit in a vacuum, with ωB97M-V's solvation energy added: Hartree–Fock in quadruple zeta, MP2's correlation extrapolated from triple and quadruple zeta (both by PySCF), and Psi4's DLPNO-CCSD(T) less its local MP2 in triple zeta, with its normal cut-offs, but for a tight one on pairs and looser ones on triples. The bases are jun-cc-pV(n+d)Z for H, B to F and Al to Cl, cc-pwCVnZ for the d block, and aug-cc-pwCVnZ less its highest diffuse shell for the heavier p block, with core potentials from Cu on. The d block's outer cores and the heavier p block's d shells are correlated, and other cores are frozen. On 14 small reactions of ours, the local approximation was 0.014 eV (0.6% of their mean size) from canonical CCSD(T) on average, and at most 0.04 eV (3%), and bound every complex a little too weakly.", "charges_and_bond_orders": "Charges, Wiberg's bond orders (both in intrinsic atomic orbitals) and frontier levels are ωB97M-V's in SMD. Atoms are numbered by their lines in that point's own structure, and angles are in degrees.", "free_energies": "A free energy adds to each method's energy the zero-point and thermal terms of a rigid rotor and harmonic oscillator, with Grimme's free-rotor entropy for soft modes, at 1 mol/L. Each state is the lowest arrangement that was found for it, with no symmetry number or entropy of conformers, so values are for one bond. Changes of conformer and of hydrogen bonds, the moves of protons away from an intermediate's centre or within the reactants' and products' complexes, and a metal's uptake of water are all taken to be fast.", "barriers_and_rates": "The barrier is the largest rise in free energy along the path, from the separate reactants, their complex, or any intermediate that is reached before that rise's top. B3LYP-D4, with estimated thermal terms, judges which minima off the path are so reached. But where such a minimum seemed deep enough to raise the barrier, and its way in lay within about 30 kJ/mol of that top, ωB97M-V at 25 °C settles it for all methods. Every method's barrier is along the path that is lowest by ωB97M-V, which needn't be its own lowest. Rates are Eyring's, with no tunnelling or recrossing. The continuum is that of pure water at 25 °C at every temperature, which is a rough stand-in for a hot or concentrated bath, and its own entropy is counted in the energy. Bringing molecules together costs a gas's entropy here, so a barrier from the separate reactants probably grows too fast with temperature, by roughly 15 kJ/mol in 100 K, and these rates give no reliable activation energy."}, "known_errors": "These calculations missed their check against measurements, in every method. On 31 measured rates of molecules in water, ωB97M-V's barriers are 13 kJ/mol (17%) off on average, which is over a hundredfold in rate. It orders 49 of 53 clearly different pairs of molecules' rates rightly, but its differences are about as far off as the measured ones are large. Against 19 etch rates of Si, Ge and their compounds, each taken as one site's barrier, it's 27 kJ/mol (30%) off, and orders only 16 of 21 clear pairs rightly, so it doesn't predict selectivities. Its 22 activation energies are 30 kJ/mol (51%) too low on average. No molecule tested an oxidation, fluoride's attack on Si, or any bond of Si or Ge but Si–O, and nothing tested HfO₂, ZrO₂, a low-k film or any III–V compound but AlN. For bonds of Ge, ωB97M-V rightly makes SiGe slower than Si in TMAH, but with a barrier 40 kJ/mol (46%) too high. That of Ge in H₂O₂ is 57 (83%) too high, which wrongly makes it slower than Si there, though it really etches far faster. In our oxidations by peroxides, ωB97M-V is on average 14 kJ/mol (about 12% of the barrier) above CCSD(T) at 100 highest saddles whose O–O is over 1.7 Å, by up to 49, but on average level with it at 292 shorter ones. So a barrier with a long O–O is probably too high, and its choice between two mechanisms with unlike O–O lengths is unreliable. The products' complex is the lowest oxidised form that was found, which may lie further steps beyond the last saddle. In our own tests, three new searches in place of the one, with an earlier and less thorough way of following them up, moved 102 barriers by 4 kJ/mol (6%) on average, 13 of them by over 10, and by at most 26. Converging and vibrating the structures again in a triple-zeta basis on every atom moved 21 smaller cases' barriers by 1.2 kJ/mol (1.4%) on average, and by at most 4. The forces leave out the grid's response. Adding it, on a finer grid, moved 34 structures' free energies by 0.3 kJ/mol on average (0.4% of a typical barrier), and by at most 3.", "separate_reactants": {"about": "The zero of every level is the cluster alone at 1 mol/L, and the etchant together with its waters at 1 mol/L, each in the continuum.", "cluster": {"centre": "Si2", "centre's_charge": 1.62, "centre's_neighbours": [{"atoms": "Si2–Ge5", "group": "Ge(Si)(Si)(Si), which leaves", "length_ang": 2.378, "bond_order": 0.87, "charge": -0.4}, {"atoms": "Si2–O1", "group": "OH", "length_ang": 1.648, "bond_order": 0.77, "charge": -0.91, "hydrogen_bonds_accepted": 0, "angle_from_the_leaving_atom": 105}, {"atoms": "Si2–O3", "group": "OH", "length_ang": 1.648, "bond_order": 0.75, "charge": -0.91, "hydrogen_bonds_accepted": 0, "angle_from_the_leaving_atom": 114}, {"atoms": "Si2–O4", "group": "OH", "length_ang": 1.648, "bond_order": 0.75, "charge": -0.91, "hydrogen_bonds_accepted": 0, "angle_from_the_leaving_atom": 114}], "highest_filled_eV": -9.529, "lowest_empty_eV": 0.703, "imaginary_modes_counted_as_real_per_cm": ["34i"]}, "etchant_with_its_waters": {"molecules": "H₂O₂ + 3 H₂O", "highest_filled_eV": -10.452}}, "mechanism": "oxidation in several steps", "lowest_path_found": [{"point": "the reactants' complex", "molecules": "GeSi₄H₁₂O₃ + H₂O₂ + 3 H₂O", "free_energy_at_25_C_kJ_per_mol": {"ωB97M-V": 19.2, "PBE0-D3(BJ)": 15.7, "r²SCAN-D4": 13.5, "LC-ωPBE-D3(BJ)": 22.1, "ωB97M-V in C-PCM": 19.0}, "energy_without_thermal_terms_by_ωB97M-V_kJ_per_mol": -48.6, "centre": "Si2", "centre's_charge": 1.59, "centre's_neighbours": [{"atoms": "Si2–Ge5", "group": "Ge(Si)(Si)(Si), which leaves", "length_ang": 2.376, "bond_order": 0.88, "charge": -0.38}, {"atoms": "Si2–O1", "group": "OH", "length_ang": 1.638, "bond_order": 0.79, "charge": -0.92, "hydrogen_bonds_accepted": 0, "angle_from_the_leaving_atom": 108}, {"atoms": "Si2–O3", "group": "OH", "length_ang": 1.644, "bond_order": 0.77, "charge": -0.93, "hydrogen_bonds_accepted": 0, "angle_from_the_leaving_atom": 109}, {"atoms": "Si2–O4", "group": "OH", "length_ang": 1.659, "bond_order": 0.72, "charge": -0.9, "hydrogen_bonds_accepted": 1, "angle_from_the_leaving_atom": 112}]}, {"point": "saddle 1", "what": "Between the two ends of its descents, Si2–O9 forms and H26 moves from O9 to O13.", "unstable_mode_per_cm": "507i", "that_mode_mostly_changes": ["O9–H26", "O13–H26"], "free_energy_at_25_C_kJ_per_mol": {"ωB97M-V": 68.6, "PBE0-D3(BJ)": 66.8, "r²SCAN-D4": 53.7, "LC-ωPBE-D3(BJ)": 70.8, "ωB97M-V in C-PCM": 71.9}, "energy_without_thermal_terms_by_ωB97M-V_kJ_per_mol": 8.8, "note": "By ωB97M-V, with the thermal terms, it lies under a neighbouring minimum, and so is no barrier from that side.", "centre": "Si2", "centre's_charge": 1.58, "centre's_neighbours": [{"atoms": "Si2–Ge5", "group": "Ge(Si)(Si)(Si), which leaves", "length_ang": 2.414, "bond_order": 0.81, "charge": -0.39}, {"atoms": "Si2–O1", "group": "OH", "length_ang": 1.666, "bond_order": 0.73, "charge": -0.91, "hydrogen_bonds_accepted": 0, "angle_from_the_leaving_atom": 119}, {"atoms": "Si2–O3", "group": "OH", "length_ang": 1.697, "bond_order": 0.67, "charge": -0.87, "hydrogen_bonds_accepted": 1, "angle_from_the_leaving_atom": 122}, {"atoms": "Si2–O4", "group": "OH", "length_ang": 1.716, "bond_order": 0.63, "charge": -0.94, "hydrogen_bonds_accepted": 0, "angle_from_the_leaving_atom": 96}, {"atoms": "Si2–O9", "group": "O(O)", "length_ang": 2.01, "bond_order": 0.35, "charge": -0.45, "hydrogen_bonds_accepted": 1, "angle_from_the_leaving_atom": 83}], "other_changing_bonds": [{"atoms": "O9–H26", "length_ang": 1.233, "bond_order": 0.4}, {"atoms": "O13–H26", "length_ang": 1.186, "bond_order": 0.45}]}, {"point": "intermediate 1", "what": "an adduct", "molecules": "GeSi₄H₁₃O₅⁻ + H₃O⁺ + 2 H₂O", "free_energy_at_25_C_kJ_per_mol": {"ωB97M-V": 73.0, "PBE0-D3(BJ)": 67.9, "r²SCAN-D4": 52.3, "LC-ωPBE-D3(BJ)": 79.2, "ωB97M-V in C-PCM": 74.8}, "energy_without_thermal_terms_by_ωB97M-V_kJ_per_mol": 2.0, "centre": "Si2", "centre's_charge": 1.59, "centre's_neighbours": [{"atoms": "Si2–Ge5", "group": "Ge(Si)(Si)(Si), which leaves", "length_ang": 2.434, "bond_order": 0.77, "charge": -0.37}, {"atoms": "Si2–O1", "group": "OH", "length_ang": 1.784, "bond_order": 0.52, "charge": -0.84, "hydrogen_bonds_accepted": 1, "angle_from_the_leaving_atom": 92}, {"atoms": "Si2–O3", "group": "OH", "length_ang": 1.691, "bond_order": 0.68, "charge": -0.87, "hydrogen_bonds_accepted": 1, "angle_from_the_leaving_atom": 125}, {"atoms": "Si2–O4", "group": "OH", "length_ang": 1.698, "bond_order": 0.67, "charge": -0.87, "hydrogen_bonds_accepted": 1, "angle_from_the_leaving_atom": 120}, {"atoms": "Si2–O10", "group": "O(O)", "length_ang": 1.793, "bond_order": 0.55, "charge": -0.57, "hydrogen_bonds_accepted": 0, "angle_from_the_leaving_atom": 82}]}, {"point": "saddle 2", "what": "Between the two ends of its descents, Ge5–O10 forms, Si2–Ge5 breaks, O9–O10 breaks, H14 moves from O1 to O9 and H32 moves from O13 to O1.", "unstable_mode_per_cm": "302i", "that_mode_mostly_changes": ["O9–O10", "Ge5–O10"], "free_energy_at_25_C_kJ_per_mol": {"ωB97M-V": 86.1, "PBE0-D3(BJ)": 68.7, "r²SCAN-D4": 38.8, "LC-ωPBE-D3(BJ)": 105.0, "ωB97M-V in C-PCM": 86.7}, "energy_without_thermal_terms_by_ωB97M-V_kJ_per_mol": 22.5, "centre": "Si2", "centre's_charge": 1.7, "centre's_neighbours": [{"atoms": "Si2–Ge5", "group": "Ge(Si)(Si)(Si), which leaves", "length_ang": 2.606, "bond_order": 0.55, "charge": -0.39}, {"atoms": "Si2–O1", "group": "OH", "length_ang": 1.712, "bond_order": 0.6, "charge": -0.86, "hydrogen_bonds_accepted": 1, "angle_from_the_leaving_atom": 167}, {"atoms": "Si2–O3", "group": "OH", "length_ang": 1.688, "bond_order": 0.67, "charge": -0.87, "hydrogen_bonds_accepted": 1, "angle_from_the_leaving_atom": 94}, {"atoms": "Si2–O4", "group": "OH", "length_ang": 1.687, "bond_order": 0.67, "charge": -0.87, "hydrogen_bonds_accepted": 1, "angle_from_the_leaving_atom": 94}, {"atoms": "Si2–O10", "group": "O(O)", "length_ang": 1.704, "bond_order": 0.67, "charge": -0.56, "hydrogen_bonds_accepted": 0, "angle_from_the_leaving_atom": 71}], "other_changing_bonds": [{"atoms": "O1–H32", "length_ang": 1.469, "bond_order": 0.21}, {"atoms": "Ge5–O10", "length_ang": 2.617, "bond_order": 0.13}, {"atoms": "O9–O10", "length_ang": 1.599, "bond_order": 0.84}, {"atoms": "O13–H32", "length_ang": 1.046, "bond_order": 0.61}], "other_imaginary_modes_counted_as_real_per_cm": ["22i"]}, {"point": "the products' complex", "molecules": "GeSi₄H₁₂O₄ + 4 H₂O", "free_energy_at_25_C_kJ_per_mol": {"ωB97M-V": -432.7, "PBE0-D3(BJ)": -418.7, "r²SCAN-D4": -429.9, "LC-ωPBE-D3(BJ)": -425.7, "ωB97M-V in C-PCM": -431.8}, "energy_without_thermal_terms_by_ωB97M-V_kJ_per_mol": -501.3, "centre": "Si2", "centre's_charge": 1.92, "centre's_neighbours": [{"atoms": "Si2–Ge5", "group": "Ge(O)(Si)(Si)(Si), which leaves", "length_ang": 3.212, "bond_order": 0, "charge": 0.3}, {"atoms": "Si2–O1", "group": "OH", "length_ang": 1.636, "bond_order": 0.75, "charge": -0.94, "hydrogen_bonds_accepted": 0}, {"atoms": "Si2–O3", "group": "OH", "length_ang": 1.639, "bond_order": 0.74, "charge": -0.91, "hydrogen_bonds_accepted": 0}, {"atoms": "Si2–O4", "group": "OH", "length_ang": 1.631, "bond_order": 0.77, "charge": -0.94, "hydrogen_bonds_accepted": 0}, {"atoms": "Si2–O10", "group": "O(Ge)", "length_ang": 1.633, "bond_order": 0.74, "charge": -0.96, "hydrogen_bonds_accepted": 1}]}], "barrier": {"at_25_C_kJ_per_mol": {"ωB97M-V": 86.1, "PBE0-D3(BJ)": 68.7, "r²SCAN-D4": 53.7, "LC-ωPBE-D3(BJ)": 105.0, "ωB97M-V in C-PCM": 86.7}, "range_over_the_methods_kJ_per_mol": 51.3, "that_range_as_percent_of_ωB97M-V's_barrier": 60, "by_ωB97M-V_it_runs": "from the separate reactants to saddle 2", "its_parts_by_ωB97M-V_kJ_per_mol": {"energy_in_a_vacuum": -43.8, "the_continuum": 66.3, "zero_point_energy": 5.0, "thermal_enthalpy": -4.6, "minus_T_times_entropy": 63.2}, "the_same_rise_by_the_structures'_B3LYP-D4_kJ_per_mol": 74.0}, "rates": [{"celsius": 25, "barrier_by_ωB97M-V_kJ_per_mol": 86.1, "log10_of_the_rate_per_second_with_1_mol_per_L_of_etchant": {"ωB97M-V": -2.3, "PBE0-D3(BJ)": 0.8, "r²SCAN-D4": 3.4, "LC-ωPBE-D3(BJ)": -5.6, "ωB97M-V in C-PCM": -2.4}, "log10_of_the_dilute_rate_constant_from_the_separate_reactants_by_ωB97M-V_L_per_mol_s": -2.3}, {"celsius": 80, "barrier_by_ωB97M-V_kJ_per_mol": 98.1, "log10_of_the_rate_per_second_with_1_mol_per_L_of_etchant": {"ωB97M-V": -1.6, "PBE0-D3(BJ)": 0.9, "r²SCAN-D4": 3.2, "LC-ωPBE-D3(BJ)": -4.4, "ωB97M-V in C-PCM": -1.7}}], "another_path": {"mechanism": "oxidation in several steps", "points": ["the reactants' complex", "saddle 1", "intermediate 1", {"point": "saddle 3", "what": "Between the two ends of its descents, H29 moves from O11 to O1.", "unstable_mode_per_cm": "484i", "that_mode_mostly_changes": ["O11–H29", "O1–H29"], "free_energy_at_25_C_kJ_per_mol": {"ωB97M-V": 77.8, "PBE0-D3(BJ)": 73.3, "r²SCAN-D4": 59.8, "LC-ωPBE-D3(BJ)": 81.7, "ωB97M-V in C-PCM": 80.9}, "energy_without_thermal_terms_by_ωB97M-V_kJ_per_mol": 10.3, "centre": "Si2", "centre's_charge": 1.59, "centre's_neighbours": [{"atoms": "Si2–Ge5", "group": "Ge(Si)(Si)(Si), which leaves", "length_ang": 2.417, "bond_order": 0.79, "charge": -0.36}, {"atoms": "Si2–O1", "group": "OH₂", "length_ang": 1.764, "bond_order": 0.55, "charge": -0.76, "hydrogen_bonds_accepted": 0, "angle_from_the_leaving_atom": 127}, {"atoms": "Si2–O3", "group": "OH", "length_ang": 1.742, "bond_order": 0.59, "charge": -0.89, "hydrogen_bonds_accepted": 1, "angle_from_the_leaving_atom": 90}, {"atoms": "Si2–O4", "group": "OH", "length_ang": 1.686, "bond_order": 0.69, "charge": -0.87, "hydrogen_bonds_accepted": 1, "angle_from_the_leaving_atom": 123}, {"atoms": "Si2–O9", "group": "O(O)", "length_ang": 1.787, "bond_order": 0.56, "charge": -0.57, "hydrogen_bonds_accepted": 0, "angle_from_the_leaving_atom": 82}], "other_changing_bonds": [{"atoms": "O1–H29", "length_ang": 1.182, "bond_order": 0.44}, {"atoms": "O11–H29", "length_ang": 1.236, "bond_order": 0.39}]}, {"point": "intermediate 2", "what": "an adduct", "molecules": "GeSi₄H₁₄O₅ + 3 H₂O", "free_energy_at_25_C_kJ_per_mol": {"ωB97M-V": 56.7, "PBE0-D3(BJ)": 61.2, "r²SCAN-D4": 50.1, "LC-ωPBE-D3(BJ)": 64.4, "ωB97M-V in C-PCM": 56.4}, "energy_without_thermal_terms_by_ωB97M-V_kJ_per_mol": -11.0, "centre": "Si2", "centre's_charge": 1.55, "centre's_neighbours": [{"atoms": "Si2–Ge5", "group": "Ge(Si)(Si)(Si), which leaves", "length_ang": 2.403, "bond_order": 0.82, "charge": -0.36}, {"atoms": "Si2–O1", "group": "OH", "length_ang": 1.666, "bond_order": 0.73, "charge": -0.91, "hydrogen_bonds_accepted": 0, "angle_from_the_leaving_atom": 124}, {"atoms": "Si2–O3", "group": "OH", "length_ang": 1.673, "bond_order": 0.71, "charge": -0.89, "hydrogen_bonds_accepted": 1, "angle_from_the_leaving_atom": 119}, {"atoms": "Si2–O4", "group": "OH₂", "length_ang": 2.016, "bond_order": 0.32, "charge": -0.7, "hydrogen_bonds_accepted": 0, "angle_from_the_leaving_atom": 87}, {"atoms": "Si2–O10", "group": "O(O)", "length_ang": 1.755, "bond_order": 0.59, "charge": -0.57, "hydrogen_bonds_accepted": 0, "angle_from_the_leaving_atom": 87}]}, {"point": "saddle 4", "what": "Between the two ends of its descents, Ge5–O10 forms, Si2–Ge5 breaks, O9–O10 breaks and H14 moves from O1 to O9.", "unstable_mode_per_cm": "421i", "that_mode_mostly_changes": ["O9–O10", "Ge5–O10"], "free_energy_at_25_C_kJ_per_mol": {"ωB97M-V": 100.1, "PBE0-D3(BJ)": 84.3, "r²SCAN-D4": 51.0, "LC-ωPBE-D3(BJ)": 120.7, "ωB97M-V in C-PCM": 101.8}, "energy_without_thermal_terms_by_ωB97M-V_kJ_per_mol": 34.6, "centre": "Si2", "centre's_charge": 1.67, "centre's_neighbours": [{"atoms": "Si2–Ge5", "group": "Ge(Si)(Si)(Si), which leaves", "length_ang": 2.528, "bond_order": 0.6, "charge": -0.33}, {"atoms": "Si2–O1", "group": "OH₂", "length_ang": 1.805, "bond_order": 0.47, "charge": -0.72, "hydrogen_bonds_accepted": 0, "angle_from_the_leaving_atom": 164}, {"atoms": "Si2–O3", "group": "OH", "length_ang": 1.673, "bond_order": 0.69, "charge": -0.87, "hydrogen_bonds_accepted": 1, "angle_from_the_leaving_atom": 99}, {"atoms": "Si2–O4", "group": "OH", "length_ang": 1.67, "bond_order": 0.7, "charge": -0.89, "hydrogen_bonds_accepted": 1, "angle_from_the_leaving_atom": 92}, {"atoms": "Si2–O10", "group": "O(O)", "length_ang": 1.685, "bond_order": 0.7, "charge": -0.57, "hydrogen_bonds_accepted": 0, "angle_from_the_leaving_atom": 74}], "other_changing_bonds": [{"atoms": "Ge5–O10", "length_ang": 2.624, "bond_order": 0.14}, {"atoms": "O9–O10", "length_ang": 1.647, "bond_order": 0.8}]}, "the products' complex"], "barrier_at_25_C_kJ_per_mol": {"ωB97M-V": 100.1, "PBE0-D3(BJ)": 84.3, "r²SCAN-D4": 59.8, "LC-ωPBE-D3(BJ)": 120.7, "ωB97M-V in C-PCM": 101.8}}, "net_reaction": {"about": "That bond's reaction with the neutral reagent, between separate molecules in the continuum with no explicit water, each at 1 mol/L but for water, which is pure. The path's own products may differ from these, as by taking up water. Against eight measured equilibria, ωB97M-V's net reactions are 28 kJ/mol (109%) too favourable for the four in which HF replaces a borate's OH, and 6 (47%) off on average for the rest.", "smiles": "OO + O[Si](O)(O)[Ge]([SiH3])([SiH3])[SiH3] >> O + O[Si](O)(O)[O][Ge]([SiH3])([SiH3])[SiH3]", "free_energy_at_25_C_kJ_per_mol": {"ωB97M-V": -440.0, "PBE0-D3(BJ)": -419.6, "r²SCAN-D4": -432.4, "LC-ωPBE-D3(BJ)": -431.9, "CCSD(T)": -446.1, "ωB97M-V in C-PCM": -438.7}, "energy_without_thermal_terms_by_ωB97M-V_kJ_per_mol": -458.5}, "other_saddles_or_held_points": {"about": "These are the structures' own B3LYP-D4 energies, with no thermal terms, above the reactants' complex. None is on the paths above.", "list": [{"between": ["the reactants' complex", "the products' complex"], "is_a_saddle": true, "energy_kJ_per_mol": 96.1, "changing_bonds_ang": ["Si–Ge 2.55", "Si–O 1.75", "Ge–O 2.60", "O–O 1.68", "O–H 1.55", "O–H 1.37", "O–H 1.03", "O–H 1.09"]}]}, "starts_in_the_search": 8116, "series": ["Si(OH)₃ bound to a larger piece of Si or SiGe, in which what changes is the group that leaves", "Si(OH)₃–Ge(SiH₃)₃ with each etchant"], "structures_ang": {"the separate cluster": ["O 0.688 -0.786 2.591", "Si 1.306 -0.841 1.064", "O 1.676 -2.378 0.600", "O 2.798 -0.146 0.975", "Ge -0.322 0.211 -0.314", "Si -2.354 -1.042 -0.226", "Si -0.700 2.427 0.498", "Si 0.509 0.283 -2.552", "H 1.200 -1.163 3.326", "H 0.960 -3.030 0.549", "H 2.882 0.796 1.188", "H -2.115 -2.440 -0.671", "H -2.881 -1.069 1.163", "H -3.380 -0.432 -1.111", "H -1.266 2.380 1.871", "H -1.651 3.151 -0.385", "H 0.579 3.183 0.537", "H 0.765 -1.093 -3.050", "H 1.781 1.051 -2.602", "H -0.475 0.938 -3.451"], "the reactants' complex": ["O -2.031 0.156 -0.046", "Si -0.409 -0.008 0.105", "O 0.033 -1.532 0.534", "O 0.260 0.343 -1.373", "Ge 0.320 1.514 1.777", "Si -0.728 3.631 1.429", "Si -0.225 0.666 3.942", "Si 2.689 1.732 1.559", "O -0.876 -0.676 -3.616", "O -1.088 -2.045 -3.223", "O 0.979 -2.899 -1.622", "O 2.679 -0.728 -1.795", "O -3.275 -1.689 -1.657", "H -2.522 -0.489 -0.613", "H 0.379 -2.129 -0.177", "H 1.209 0.067 -1.510", "H -0.451 4.120 0.053", "H -2.200 3.511 1.598", "H -0.225 4.641 2.396", "H -1.693 0.462 4.062", "H 0.207 1.611 5.005", "H 0.452 -0.638 4.169", "H 3.249 2.594 2.632", "H 3.030 2.336 0.244", "H 3.338 0.396 1.642", "H -0.455 -0.275 -2.808", "H -1.921 -1.994 -2.681", "H 1.108 -3.858 -1.673", "H 0.257 -2.680 -2.261", "H 3.276 -0.682 -1.032", "H 2.272 -1.623 -1.752", "H -3.584 -2.473 -1.174", "H -4.055 -1.361 -2.135"], "saddle 1": ["O 2.062 2.219 -0.992", "Si 0.578 1.461 -0.971", "O -0.686 2.292 -0.202", "O 0.226 1.962 -2.574", "Ge 0.465 -0.912 -1.401", "Si -1.774 -1.742 -1.296", "Si 1.913 -2.273 -0.073", "Si 1.155 -1.209 -3.674", "O 0.993 0.865 0.903", "O 1.168 1.974 1.829", "O -2.632 1.104 1.329", "O -0.055 0.002 4.711", "O -0.640 -0.411 2.148", "H 2.569 2.154 -0.170", "H -1.121 2.940 -0.777", "H -0.604 1.627 -2.940", "H -2.710 -0.749 -1.889", "H -1.904 -3.007 -2.069", "H -2.208 -2.010 0.099", "H 1.444 -2.400 1.330", "H 2.013 -3.643 -0.647", "H 3.281 -1.689 -0.055", "H 1.337 -2.651 -3.995", "H 0.142 -0.661 -4.616", "H 2.447 -0.519 -3.936", "H 0.173 0.175 1.515", "H 0.387 2.527 1.620", "H -1.496 0.063 1.927", "H -3.301 0.688 0.765", "H -0.665 -0.424 5.335", "H -0.091 0.946 4.938", "H -2.009 1.559 0.711", "H -0.456 -0.256 3.118"], "intermediate 1": ["O -0.043 0.407 1.376", "Si 0.465 0.087 -0.304", "O 0.729 1.747 -0.484", "O 1.812 -0.799 0.229", "Ge -1.633 -1.043 -0.799", "Si -3.447 0.048 0.311", "Si -1.534 -3.271 0.063", "Si -2.149 -1.210 -3.122", "O 2.085 0.203 -2.512", "O 0.763 -0.271 -2.035", "O 1.528 1.617 2.893", "O 3.437 0.006 2.249", "O 1.685 3.597 1.250", "H -0.353 -0.378 1.851", "H 1.062 1.976 -1.365", "H 0.816 1.101 2.294", "H -3.350 -0.120 1.787", "H -4.766 -0.494 -0.119", "H -3.446 1.508 0.021", "H -0.478 -4.056 -0.633", "H -1.204 -3.256 1.515", "H -2.822 -3.999 -0.100", "H -3.529 -1.729 -3.342", "H -1.212 -2.131 -3.818", "H -2.066 0.120 -3.784", "H 1.839 0.612 -3.360", "H 1.653 2.489 2.380", "H 2.376 1.067 2.743", "H 4.229 0.421 1.874", "H 2.919 -0.331 1.471", "H 2.307 -1.227 -0.486", "H 1.289 3.006 0.557", "H 1.035 4.302 1.396"], "saddle 2": ["O 0.877 2.232 -0.423", "Si 0.063 0.735 -0.257", "O 1.423 -0.182 -0.652", "O -0.141 0.924 1.407", "Ge -1.560 -1.299 -0.390", "Si -3.798 -0.826 0.300", "Si -0.830 -3.093 1.038", "Si -1.711 -2.271 -2.567", "O -1.066 2.498 -2.132", "O -1.152 1.080 -1.400", "O 1.716 2.142 3.021", "O 3.974 0.481 0.088", "O 2.973 2.720 0.853", "H 0.481 2.780 -1.129", "H 1.317 -1.144 -0.665", "H 1.005 1.662 2.526", "H -4.455 0.119 -0.645", "H -3.812 -0.188 1.647", "H -4.657 -2.041 0.382", "H 0.537 -3.552 0.660", "H -0.769 -2.657 2.461", "H -1.730 -4.280 0.974", "H -2.442 -3.569 -2.585", "H -0.353 -2.526 -3.124", "H -2.411 -1.355 -3.511", "H -0.907 2.185 -3.039", "H 3.514 1.891 0.589", "H 2.139 1.472 3.582", "H 3.097 0.170 -0.254", "H 4.557 0.523 -0.686", "H -0.604 0.215 1.876", "H 2.116 2.622 0.263", "H 2.609 2.533 1.792"], "the products' complex": ["O 0.863 1.774 1.883", "Si 1.387 0.246 1.622", "O 1.657 -0.463 3.075", "O 2.837 0.175 0.879", "Ge -1.568 -0.489 0.598", "Si -2.371 1.234 2.069", "Si -2.196 -2.697 1.294", "Si -1.955 -0.027 -1.724", "O 2.635 1.408 -1.531", "O 0.286 -0.566 0.730", "O 1.252 -2.359 -1.106", "O 0.687 3.057 -0.485", "O 1.817 -0.609 -3.114", "H 0.722 2.320 1.064", "H 0.908 -0.584 3.677", "H 0.917 -1.749 -0.406", "H -2.079 2.589 1.543", "H -1.790 1.069 3.424", "H -3.846 1.060 2.153", "H -1.742 -2.919 2.691", "H -3.670 -2.858 1.222", "H -1.546 -3.694 0.406", "H -3.414 0.139 -1.945", "H -1.454 -1.143 -2.564", "H -1.254 1.226 -2.103", "H 3.415 1.826 -1.926", "H 1.555 -1.289 -2.441", "H 0.523 -2.977 -1.266", "H -0.155 2.891 -0.934", "H 1.352 2.519 -0.978", "H 2.879 0.604 -0.014", "H 2.339 0.709 -2.176", "H 1.010 -0.423 -3.617"], "saddle 3": ["O 1.933 1.223 -0.179", "Si 0.613 0.494 0.735", "O 1.514 -0.991 0.860", "O 0.740 0.943 2.355", "Ge -1.286 -0.714 -0.148", "Si -3.343 0.354 0.423", "Si -1.342 -2.981 0.599", "Si -1.177 -0.716 -2.536", "O -0.410 1.902 0.331", "O 0.275 3.206 0.312", "O 2.863 0.119 -2.118", "O 2.278 -2.313 -1.378", "O 0.171 3.504 3.020", "H 1.766 2.177 -0.331", "H 2.413 -0.898 1.216", "H 1.250 0.345 2.920", "H -3.352 0.765 1.853", "H -3.564 1.570 -0.405", "H -4.508 -0.549 0.211", "H -0.230 -3.770 0.005", "H -2.619 -3.649 0.224", "H -1.216 -3.054 2.080", "H -0.175 -1.697 -3.034", "H -0.786 0.629 -3.038", "H -2.488 -1.065 -3.149", "H 1.536 -2.716 -1.856", "H 0.219 3.485 1.264", "H 2.654 -0.862 -1.972", "H 2.391 0.706 -1.138", "H 2.377 0.392 -2.914", "H 1.889 -1.954 -0.539", "H 0.344 2.532 2.970", "H -0.733 3.585 3.358"], "intermediate 2": ["O 0.427 2.251 -0.087", "Si 0.241 0.599 -0.187", "O 1.548 -0.289 0.366", "O -0.276 0.806 1.750", "Ge -1.872 -0.502 -0.497", "Si -3.575 0.521 0.829", "Si -1.599 -2.762 0.234", "Si -2.538 -0.537 -2.788", "O 1.768 0.977 -2.387", "O 0.497 0.414 -1.914", "O 1.376 2.238 3.178", "O 3.427 1.050 1.860", "O 3.024 -1.380 -1.711", "H 0.701 2.659 -0.921", "H 2.061 -0.756 -0.331", "H 0.336 1.397 2.305", "H -3.508 2.002 0.717", "H -3.425 0.156 2.263", "H -4.928 0.088 0.386", "H -2.864 -3.536 0.127", "H -0.566 -3.448 -0.588", "H -1.156 -2.796 1.654", "H -3.919 -1.077 -2.927", "H -1.632 -1.396 -3.595", "H -2.528 0.832 -3.366", "H 2.358 0.189 -2.322", "H 1.338 3.182 2.957", "H 2.219 1.904 2.775", "H 2.797 0.508 1.324", "H 3.920 0.411 2.396", "H -0.362 -0.027 2.241", "H 2.727 -2.198 -2.142", "H 3.982 -1.478 -1.600"], "saddle 4": ["O 0.553 2.448 -0.373", "Si -0.102 0.774 -0.209", "O 1.361 0.078 -0.626", "O -0.319 0.925 1.440", "Ge -1.568 -1.283 -0.308", "Si -3.836 -0.787 0.239", "Si -0.733 -2.797 1.358", "Si -1.510 -2.395 -2.420", "O -1.174 2.532 -2.177", "O -1.260 1.087 -1.391", "O 1.807 -0.230 3.041", "O 3.557 0.634 0.949", "O 2.893 3.165 0.254", "H 0.161 2.872 -1.184", "H 1.360 -0.879 -0.780", "H 1.009 0.069 2.563", "H -4.496 -0.063 -0.880", "H -3.897 0.082 1.446", "H -4.635 -2.011 0.523", "H 0.722 -3.043 1.167", "H -0.933 -2.244 2.723", "H -1.429 -4.113 1.291", "H -2.169 -3.730 -2.380", "H -0.103 -2.601 -2.862", "H -2.197 -1.579 -3.458", "H -0.941 2.191 -3.059", "H 3.410 3.488 -0.501", "H 2.533 0.020 2.435", "H 2.869 0.326 0.313", "H 4.381 0.196 0.686", "H -0.153 1.804 1.818", "H 1.524 2.754 -0.162", "H 3.317 2.310 0.523"]}, "run_times": ["search by a learned potential (OrbMol-v2) plus a model of solvation (33 atoms): 858 s on 32 vCPUs (AMD EPYC).", "convergence of saddles, with the descents to their ends, by B3LYP-D4 in C-PCM water, in PySCF, 8 runs (33 atoms): 1,017 to 2,286 s each on 16 vCPUs (AMD EPYC, Intel Xeon).", "relaxation of the lowest candidates by B3LYP-D4 in C-PCM water, in PySCF, 4 runs (33 atoms): 582 to 992 s each on 16 vCPUs (AMD EPYC).", "vibrations by B3LYP-D4 in C-PCM water, in PySCF, 8 runs (33 atoms): 928 to 1,745 s each on 32 vCPUs (AMD EPYC, Intel Xeon).", "def2-TZVPD single points in PySCF, in four functionals in SMD water, and in ωB97M-V also in C-PCM and a vacuum, 11 runs (33 atoms): 971 to 1,459 s each on 8 vCPUs (AMD EPYC, Intel Xeon).", "search by a learned potential (OrbMol-v2) plus a model of solvation, 3 runs (13 to 21 atoms): 121 to 265 s each on 16 vCPUs (AMD EPYC).", "relaxation of the lowest candidates by B3LYP-D4 in C-PCM water, in PySCF, 2 runs (20 to 21 atoms): 352 to 593 s each on 8 vCPUs (Intel Xeon).", "vibrations by B3LYP-D4 in C-PCM water, in PySCF, 2 runs (20 to 21 atoms): 428 to 605 s each on 16 vCPUs (AMD EPYC, Intel Xeon).", "relaxation of the lowest candidates by B3LYP-D4 in C-PCM water, in PySCF, 3 runs (3 to 13 atoms): 17 to 130 s each on 4 vCPUs (AMD EPYC).", "vibrations by B3LYP-D4 in C-PCM water, in PySCF, 3 runs (3 to 13 atoms): 7 to 184 s each on 4 vCPUs (AMD EPYC, Intel Xeon).", "search by a learned potential (OrbMol-v2) plus a model of solvation, 2 runs (3 to 4 atoms): 10 to 60 s each on 4 vCPUs (AMD EPYC).", "def2-TZVPD single points in PySCF, in four functionals in SMD water, and in ωB97M-V also in C-PCM and a vacuum, 5 runs (3 to 21 atoms): 18 to 615 s each on 4 vCPUs (AMD EPYC, Intel Xeon)."]}